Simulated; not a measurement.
{"formula": "Nb0.733Zr0.267C", "space_group": "Fm-3m", "property": "random alloy", "of": {"alloy": "Nb1-xZrxC", "x": 0.267}, "method": {"name": "r²SCAN on a special quasirandom cell of 60 atoms, at 0 K and without the entropy of mixing", "program": "The DFT code, and icet 4.0 for the arrangement", "known_error": "We have no test on such alloys, and in our tests on eight alloys of two metals, the mixing energy missed the measured or fitted one by 17 meV per atom on average, and by 48 in Cu–Au."}, "notes": ["Neither end member was found to have moments, and the cell was calculated without spin.", "The distances are means over each shared site's 6 nearest atoms.", "Our list of phases has no other structure of this formula, so none was compared."], "caution": "Some of these results are doubtful; see the notes after them.", "structure": {"cell": {"a": 4.539}, "sites": [[{"Nb": 0.733, "Zr": 0.267}, "4a", 0, 0, 0], ["C", "4b", 0.5, 0.5, 0.5]], "relaxed_in": "r²SCAN", "starting_structure": "one between the relaxed NbC and ZrC, both begun in the structure of NbC, which is a measured one from the Crystallography Open Database"}, "values": {"mixing_energy_meV_per_atom": -5.6, "interaction_parameter_eV_per_shared_site": -0.058, "formation_energy_eV_per_atom": -0.74, "density_g_per_cm3": 7.42, "volume_Å3_per_atom": 11.69, "volume_above_vegards_law_percent": -0.3, "mean_nearest_neighbour_distances_Å": {"Nb–C": 2.26, "Zr–C": 2.3}}, "ground_state": {"method": "r²SCAN", "program": "dft", "energy_above_hull_meV_per_atom": 14}, "notes_on_the_results": {"notes": ["By a learned potential, NbC would distort in this structure and gain 1 meV per atom. Its energy and volume leave that out, while the alloy's cell was free to distort, so the mixing energy may be too low, and the departure from Vegard's law may be the distortion's.", "Among measured and predicted phases the hull is of Zr3Nb6C8 (P-31m), Nb6C5 (C2/m) and C, and lies 20 meV per atom below the end members in this structure, from which the mixing energy is taken.", "The mixing energy takes the end members on the cell's own k-points, and would be −5.0 meV per atom with them on their usual meshes. In our tests on small cells of metals, the k-points left errors of up to 4 meV per atom in the mixing energy.", "The structure is the supercell's average, in NbC's symmetry, and the atoms lie up to 0.07 Å from its sites. A learned potential took the relaxation's first steps, and DFT finished it.", "The formation energy is relative to bcc Nb, ω-Zr (lower in r²SCAN than its usual form) and graphite."]}, "run_times": {"this_property": ["r²SCAN single point, 10 runs (2 atoms): from 2 s (13×13×13 k-mesh, spin-polarised, light settings) to 12 s (4,500 k-points) on 4 vCPUs (AMD EPYC), summing to 47 s.", "r²SCAN single point (60 atoms, 150 k-points): 2.5 min on 16 vCPUs (AMD EPYC).", "r²SCAN relaxation, 4 runs (2 atoms): from 3 s (21×21×21 k-mesh, 2 steps) to 5 s (20×20×20 k-mesh, 4 steps) on 4 vCPUs (AMD EPYC), summing to 15 s.", "r²SCAN relaxation (60 atoms, 4×4×4 k-mesh, 5 steps): 2.4 min on 16 vCPUs (AMD EPYC).", "r²SCAN single point with band energies, 2 runs (2 atoms, 12×12×12 k-mesh): 3 s (bands at 298 k-points) and 3 s (bands at 256 k-points) on 4 vCPUs (AMD EPYC).", "The learned potential PET-MAD, first guess at the structure, which DFT may not use (2 atoms): 9 s on 4 vCPUs (AMD EPYC).", "The learned potential PET-MAD, relaxations of the shaken end members, with the choice of their supercell (60 atoms): 35 s on 4 vCPUs (AMD EPYC).", "icet and the learned potential PET-MAD, search for a special quasirandom structure, and its relaxation to start DFT from (60 atoms): 28 s on 4 vCPUs (AMD EPYC).", "Together these used 88 vCPU-minutes.", "Its runs, timed or not, include those on its pure end members."]}}